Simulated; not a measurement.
{"material": "amorphous SiO₂/largely crystalline HfO₂ with an oxide layer of 50% Dy and 50% Ti", "family": "dipole layers between amorphous silica and largely crystalline hafnia", "design": {"dopant": "Dy", "codopant": "Ti", "share": 50}, "added_cations_1e14_per_cm2": {"Dy": 3.63, "Ti": 3.63}, "method": "Learned potentials made this structure. NEP89 quenched the two films, and PET-MAD relaxed them, and then, with every mass set to 25 u, melted the middle of the stack at 5000 K, held it at 3200 K for 4.5 ps, cooled it to 1400 K in 9 ps and then to 100 K, and relaxed it. r²SCAN in our DFT code at 500 eV (PAW, Γ point, dipole correction) then relaxed it for up to 12 steps, towards 0.12 eV/Å. Atoms tagged 0 stayed where the potentials put them, and those tagged 2 moved as one body. The undoped stacks' and crystalline oxides' values were calculated beforehand in our DFT code, with the same PAW files. A threshold shift is the vacuum step of a blank, which is the same stack with a layer of HfO₂, less this stack's. The learned potential is poor for open 4f shells, so it melted Y in place of Dy, and only the DFT relaxation tells the two apart. There Dy is trivalent, with its 4f electrons held in the core, so their levels are left out of the gap.", "check_against_measurements": "This method missed its check: for six elements, differences between mean shifts were 0.32 V off, where 0.25 was allowed and predicting no change gives 0.44. That supports a large change's direction, and not its size. The other quantities are unchecked. Measured with Dy alone, in other stacks: about −0.25 V from a 1 nm cap, of which an unknown share reached the interface (Van Elshocht et al., Journal of Vacuum Science and Technology B 27, 209, 2009). Measured with Ti alone, in other stacks: about +0.25 V for 1 nm of its oxide (Maeng et al., Applied Physics Letters 96, 082905, 2010).", "limits": "There is no silicon channel, gate metal or fixed charge, and the layer was put at the interface by hand. The potentials have no explicit long-range electrostatics. PET-MAD's energies favour large dipoles more than r²SCAN's do, so it probably exaggerates differences between layers. The slab's free faces can set its gap. The melt's height is fixed by an assumed volume for each oxide, which the added thickness mostly repeats.", "note": "This is one small glass. Its step scatters from glass to glass by 0.6 to 1.2 V, depending on the layer, so only the mean of many is a prediction. A state's shares are as our DFT code divides it among the atoms, and another division would give other shares.", "caution": "Some of these results are doubtful; see the notes after them.", "zero_of_the_shifts": "The blank only adds HfO₂ to HfO₂, which should shift nothing, yet its vacuum step lies 0.26 ± 0.05 V from that of the stack with no layer, for an unknown cause. So the zero of these shifts is unsure by about that much, and those from the blank were mostly more negative than the measured ones. This layer's mean shift is negative from the blank and positive from the stack with no layer, so the calculation doesn't show which way it moves a threshold.", "threshold_shift_of_all_cells_V": {"mean": -0.219, "standard_error": 0.068, "cells": 127, "mean_from_the_stack_with_no_layer": 0.053}, "r2SCAN": {"vacuum_step_hafnia_less_silica_eV": -0.854, "slab_gap_eV": 3.037, "highest_filled_state_shares": {"O": 0.96, "Si": 0.0, "Hf": 0.04, "Dy": 0.0, "Ti": 0.0}, "lowest_empty_state_shares": {"O": 0.21, "Si": 0.0, "Hf": 0.07, "Dy": 0.0, "Ti": 0.72}, "threshold_shift_V": -0.144, "largest_force_left_eV_per_angstrom": 0.055, "dopants": {"Dy": {"effective_coordination_number": 4.81, "oxygen_bond_angstrom": 2.264, "share_of_its_oxygens_on_Si": 0.59, "share_of_its_oxygens_on_Hf": 0.41}, "Ti": {"effective_coordination_number": 3.96, "oxygen_bond_angstrom": 1.852, "share_of_its_oxygens_on_Si": 0.33, "share_of_its_oxygens_on_Hf": 0.67}}, "Si_O_Si_bridges": 40, "oxygens_on_one_Si": 16, "O_O_bonds": 0}, "structure_from_the_learned_potentials": {"cell_angstrom": [10.5, 10.5, 29.0], "elements": "O O Si Si Si Si O Si O O O Si O O O O O O O O Si Si Si Si O O O O O O O Si O O O O O O Si O Si O O O Si Si Si Si O O Si Si Si O O O Si O O O O O O Si Si Si O O O O O O Hf O O O Hf O Hf O O Hf Hf O Hf O O O O Hf O Hf Hf O O O O O O O O O O O O O O O O Hf O O Hf Hf O Hf O O O O Hf Hf Hf O Hf Hf Hf Hf O O O O O O Hf O O O O Hf Hf O O Hf O Dy O Ti O O Dy O Ti Dy Ti O O Dy O Ti O O O O O O", "tags": "0100001111100111010100100100001000100110110110111110111110110001001100001121112222212221222111221122212121111112122221121212122112112221121121211111111111111111111111", "positions_angstrom": [[1.488, 1.186, 6.873], [3.511, 1.058, 10.212], [5.208, 3.607, 6.217], [2.001, 6.512, 8.438], [0.108, 1.765, 7.567], [2.524, 10.424, 6.647], [3.491, 3.149, 11.802], [7.147, 1.504, 11.58], [5.63, 1.828, 14.562], [5.004, 9.713, 14.452], [9.374, 4.404, 9.274], [10.142, 4.735, 7.867], [2.964, 9.984, 8.166], [1.706, 8.108, 12.258], [5.341, 9.58, 9.77], [6.428, 0.413, 12.553], [0.076, 7.246, 5.073], [3.792, 5.086, 17.604], [6.92, 10.474, 6.085], [10.439, 3.709, 13.475], [5.449, 0.636, 6.419], [6.545, 5.991, 6.358], [4.895, 3.904, 11.528], [3.738, 6.014, 6.082], [5.057, 3.62, 7.833], [6.946, 4.155, 9.746], [7.717, 6.801, 5.602], [5.443, 2.107, 5.74], [2.614, 6.814, 5.249], [1.752, 9.341, 5.715], [2.287, 7.071, 9.9], [5.653, 4.68, 8.896], [9.348, 0.839, 7.058], [1.266, 7.563, 7.442], [6.1, 2.785, 11.727], [9.539, 5.99, 7.046], [3.376, 6.123, 7.667], [9.664, 2.505, 18.603], [8.846, 7.789, 10.845], [9.103, 8.836, 6.188], [5.198, 0.546, 13.589], [0.186, 1.848, 9.176], [10.342, 3.314, 7.087], [8.667, 1.776, 12.133], [8.216, 4.972, 10.301], [9.23, 7.217, 6.002], [5.228, 2.051, 16.185], [9.146, 8.19, 13.885], [4.61, 4.73, 10.133], [7.822, 9.021, 10.763], [2.969, 1.599, 11.694], [4.172, 0.146, 9.044], [4.981, 5.753, 14.027], [4.347, 7.256, 14.032], [10.355, 7.888, 10.25], [0.718, 5.708, 11.575], [1.154, 7.234, 11.059], [7.96, 9.428, 8.282], [1.377, 1.59, 11.994], [7.215, 0.922, 10.069], [6.523, 4.466, 5.791], [3.907, 4.44, 5.654], [3.986, 0.092, 5.899], [6.994, 9.847, 9.619], [1.427, 7.761, 5.825], [8.323, 10.082, 6.856], [8.742, 2.076, 15.312], [7.248, 5.937, 17.927], [5.176, 6.732, 5.892], [1.083, 5.178, 8.478], [6.45, 5.825, 8.009], [5.37, 0.556, 8.039], [9.481, 9.44, 18.37], [5.904, 5.459, 20.172], [7.475, 4.193, 22.104], [9.163, 7.454, 12.406], [9.98, 3.042, 16.705], [9.241, 7.975, 19.674], [7.476, 7.974, 23.483], [0.48, 6.727, 21.902], [3.975, 4.198, 22.114], [5.726, 5.309, 22.388], [3.974, 7.976, 23.489], [2.079, 2.268, 18.732], [5.726, 0.065, 22.396], [0.475, 4.198, 22.114], [9.225, 1.428, 23.876], [5.694, 0.509, 20.065], [2.224, 1.432, 23.884], [3.975, 2.728, 23.507], [5.726, 1.43, 23.874], [0.291, 6.557, 19.678], [7.461, 6.782, 19.846], [1.898, 5.159, 19.955], [2.226, 9.125, 23.92], [2.225, 3.877, 23.927], [3.622, 2.209, 16.277], [6.036, 3.458, 16.45], [9.222, 3.873, 23.925], [0.478, 9.452, 22.104], [3.968, 1.479, 21.921], [0.768, 1.77, 15.709], [2.224, 6.682, 23.867], [3.573, 10.475, 18.242], [7.474, 1.475, 21.918], [9.316, 0.351, 20.266], [5.292, 5.052, 12.595], [6.96, 3.062, 19.021], [4.234, 3.277, 19.315], [7.54, 1.372, 19.673], [10.205, 9.407, 14.02], [3.963, 6.728, 21.903], [2.188, 0.972, 16.884], [0.477, 7.975, 23.488], [5.727, 9.121, 23.915], [2.225, 0.071, 22.401], [7.475, 9.448, 22.097], [1.305, 8.136, 18.837], [6.528, 8.428, 19.5], [3.974, 9.452, 22.104], [2.493, 5.278, 15.886], [0.475, 2.728, 23.508], [3.825, 1.328, 19.771], [9.226, 6.678, 23.856], [0.481, 1.429, 19.775], [9.225, 5.308, 22.388], [2.225, 5.315, 22.392], [5.667, 9.524, 18.114], [6.281, 8.415, 16.521], [5.728, 3.874, 23.926], [2.33, 9.706, 16.031], [2.164, 0.39, 20.393], [5.724, 6.681, 23.854], [0.477, 1.48, 21.921], [7.475, 2.726, 23.504], [8.864, 4.529, 15.955], [9.21, 8.416, 16.772], [9.224, 9.118, 23.914], [10.243, 5.98, 17.841], [8.804, 6.463, 16.675], [9.227, 0.065, 22.397], [9.477, 6.758, 14.66], [7.474, 6.721, 21.9], [5.779, 4.495, 18.406], [1.449, 5.938, 14.247], [2.253, 8.23, 14.29], [4.216, 8.047, 18.164], [10.46, 5.442, 13.26], [7.616, 8.652, 14.114], [7.765, 10.463, 18.27], [10.148, 1.175, 13.878], [0.567, 0.211, 18.129], [2.638, 4.129, 18.654], [10.351, 2.962, 10.979], [2.638, 8.529, 17.661], [8.715, 4.521, 11.749], [6.434, 6.051, 14.721], [7.382, 3.629, 14.658], [1.382, 4.066, 17.054], [6.029, 8.177, 14.826], [8.052, 6.56, 10.156], [9.166, 5.51, 20.327], [3.76, 0.772, 12.858], [4.032, 4.721, 14.797], [5.724, 0.863, 17.099], [2.394, 7.186, 16.323]]}, "structure_after_r2SCAN": {"cell_angstrom": [10.5, 10.5, 29.0], "elements": "O O Si Si Si Si O Si O O O Si O O O O O O O O Si Si Si Si O O O O O O O Si O O O O O O Si O Si O O O Si Si Si Si O O Si Si Si O O O Si O O O O O O Si Si Si O O O O O O Hf O O O Hf O Hf O O Hf Hf O Hf O O O O Hf O Hf Hf O O O O O O O O O O O O O O O O Hf O O Hf Hf O Hf O O O O Hf Hf Hf O Hf Hf Hf Hf O O O O O O Hf O O O O Hf Hf O O Hf O Dy O Ti O O Dy O Ti Dy Ti O O Dy O Ti O O O O O O", "tags": "0100001111100111010100100100001000100110110110111110111110110001001100001121112222212221222111221122212121111112122221121212122112112221121121211111111111111111111111", "positions_angstrom": [[1.488, 1.186, 6.873], [3.51, 1.101, 10.157], [5.208, 3.607, 6.217], [2.001, 6.512, 8.438], [0.108, 1.765, 7.567], [2.524, 10.424, 6.647], [3.467, 3.112, 11.795], [7.107, 1.411, 11.538], [5.491, 1.558, 14.523], [4.835, 9.479, 14.253], [9.365, 4.406, 9.268], [10.142, 4.735, 7.867], [2.964, 9.984, 8.166], [1.596, 8.047, 12.249], [5.31, 9.558, 9.759], [6.379, 0.293, 12.48], [0.076, 7.246, 5.073], [3.62, 4.793, 17.522], [6.92, 10.474, 6.085], [10.443, 3.572, 13.391], [5.449, 0.636, 6.419], [6.545, 5.991, 6.358], [4.888, 3.825, 11.5], [3.738, 6.014, 6.082], [5.057, 3.62, 7.833], [6.936, 4.117, 9.733], [7.717, 6.801, 5.602], [5.443, 2.107, 5.74], [2.614, 6.814, 5.249], [1.752, 9.341, 5.715], [2.262, 7.056, 9.908], [5.653, 4.68, 8.896], [9.348, 0.839, 7.058], [1.266, 7.563, 7.442], [6.064, 2.679, 11.691], [9.539, 5.99, 7.046], [3.376, 6.123, 7.667], [9.522, 2.284, 18.402], [8.795, 7.753, 10.82], [9.103, 8.836, 6.188], [5.101, 0.347, 13.47], [0.181, 1.844, 9.169], [10.342, 3.314, 7.087], [8.611, 1.709, 12.092], [8.198, 4.944, 10.299], [9.23, 7.217, 6.002], [5.037, 1.767, 16.131], [9.07, 8.048, 13.891], [4.611, 4.713, 10.139], [7.778, 8.99, 10.737], [2.925, 1.572, 11.639], [4.172, 0.146, 9.044], [4.97, 5.552, 14.036], [4.289, 7.021, 13.97], [10.299, 7.834, 10.213], [0.65, 5.638, 11.516], [1.085, 7.172, 11.036], [7.96, 9.428, 8.282], [1.339, 1.546, 11.923], [7.192, 0.888, 10.015], [6.523, 4.466, 5.791], [3.907, 4.44, 5.654], [3.986, 0.092, 5.899], [6.964, 9.815, 9.589], [1.427, 7.761, 5.825], [8.323, 10.082, 6.856], [8.606, 1.867, 15.16], [6.968, 5.624, 17.828], [5.176, 6.732, 5.892], [1.083, 5.178, 8.478], [6.45, 5.825, 8.009], [5.37, 0.556, 8.039], [9.253, 9.102, 18.284], [5.631, 5.13, 20.079], [7.173, 3.858, 21.992], [9.092, 7.42, 12.371], [9.824, 2.904, 16.558], [8.956, 7.64, 19.584], [7.174, 7.639, 23.37], [0.178, 6.393, 21.789], [3.673, 3.864, 22.001], [5.424, 4.975, 22.275], [3.671, 7.642, 23.376], [1.84, 1.988, 18.619], [5.424, -0.269, 22.283], [0.173, 3.863, 22.001], [8.923, 1.093, 23.763], [5.39, 0.159, 19.972], [1.922, 1.098, 23.771], [3.673, 2.394, 23.394], [5.423, 1.095, 23.761], [-0.033, 6.181, 19.538], [7.177, 6.466, 19.746], [1.615, 4.838, 19.826], [1.923, 8.79, 23.807], [1.923, 3.543, 23.814], [3.427, 1.931, 16.183], [5.87, 3.16, 16.384], [8.92, 3.539, 23.812], [0.176, 9.117, 21.991], [3.666, 1.145, 21.808], [0.606, 1.582, 15.627], [1.922, 6.348, 23.754], [3.311, 10.201, 18.158], [7.172, 1.141, 21.806], [9.047, 0.071, 20.139], [5.383, 4.886, 12.615], [6.746, 2.724, 18.974], [3.996, 2.964, 19.218], [7.226, 0.995, 19.585], [10.084, 9.291, 14.04], [3.661, 6.393, 21.79], [1.962, 0.703, 16.799], [0.175, 7.64, 23.376], [5.425, 8.786, 23.802], [1.923, -0.264, 22.288], [7.173, 9.113, 21.984], [0.932, 7.802, 18.679], [6.232, 8.106, 19.439], [3.672, 9.118, 21.991], [2.414, 5.032, 15.778], [0.173, 2.394, 23.395], [3.535, 1.034, 19.688], [8.924, 6.343, 23.743], [0.199, 1.155, 19.637], [8.923, 4.974, 22.275], [1.923, 4.98, 22.28], [5.371, 9.226, 18.089], [5.952, 8.175, 16.46], [5.426, 3.54, 23.813], [2.135, 9.443, 15.958], [1.864, 0.105, 20.275], [5.421, 6.346, 23.741], [0.175, 1.145, 21.808], [7.173, 2.392, 23.391], [8.657, 4.307, 15.706], [8.927, 8.092, 16.691], [8.922, 8.784, 23.801], [9.864, 5.584, 17.715], [8.464, 6.165, 16.516], [8.925, -0.27, 22.284], [9.42, 6.58, 14.58], [7.172, 6.387, 21.787], [5.567, 4.154, 18.334], [1.424, 5.773, 14.138], [2.25, 8.012, 14.251], [3.892, 7.776, 18.216], [10.386, 5.31, 13.208], [7.529, 8.468, 14.156], [7.503, 10.084, 18.195], [10.071, 1.001, 13.783], [0.326, -0.092, 18.019], [2.428, 3.841, 18.544], [10.322, 2.936, 10.983], [2.352, 8.257, 17.616], [8.688, 4.482, 11.745], [6.391, 5.883, 14.771], [7.17, 3.318, 14.524], [1.232, 3.87, 16.91], [5.898, 8.006, 14.751], [7.991, 6.524, 10.147], [8.865, 5.158, 20.213], [3.695, 0.659, 12.736], [4.011, 4.494, 14.744], [5.494, 0.584, 17.073], [2.28, 6.92, 16.26]]}, "notes_on_the_results": {"known_limit": "Where our DFT code holds a lanthanide's 4f shell in the core, it uses pslibrary's PAW files with an added f projector. That projector was set by agreement with VASP, so a repeat in VASP isn't wholly independent. "}, "run_times": ["melt and quench of 2 cells with the learned potential PET-MAD, 64 runs (166 atoms): 2,446 to 5,198 s each on 4 vCPUs (AMD EPYC, Intel Xeon).", "r²SCAN relaxation in our DFT code, 127 runs (166 atoms): 114 to 1,018 s each on 16 vCPUs (AMD EPYC, Intel Xeon).", "HSE06 single point in our DFT code, 4 runs (166 atoms): 541 to 1,932 s each on 16 vCPUs (AMD EPYC, Intel Xeon)."]}